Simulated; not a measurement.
{"formula": "Sc4SnS2", "space_group": "Cmcm", "property": "Bader charges", "method": {"name": "r²SCAN, with Bader's analysis of the density", "program": "our DFT code", "known_error": "In our tests on over 100 crystals, our DFT code's and VASP's mean charges of an element differed by 0.01 e in the median, and by about 0.3 e at most, in perchlorates, where our DFT code's match a calculation with all the electrons."}, "notes": ["Sites are numbered by element in the order of the structure's list, and are given only where an element's atoms differ by 0.05 e or more.", "A Bader charge is not an oxidation state: in a salt it's usually smaller, and in an alloy it also counts how the atoms share the space.", "Our own script averages the atoms' charges, and gives any maximum of the density on a bond between two like atoms of a non-metal or metalloid to those atoms.", "Electrons between the atoms, as in an electride, count as an atom's unless the density has a maximum there.", "The values leave out spin–orbit coupling."], "values": {"mean_charges_e": {"Sc": 1.36, "Sn": -1.95, "S": -1.74}, "charges_of_unlike_sites_e": {"Sc1": 1.57, "Sc2": 1.33, "Sc3": 1.27}, "mean_basin_volumes_Å3": {"Sc": 13.4, "Sn": 39.4, "S": 25.3}}, "structure": {"cell": {"a": 3.704, "b": 12.415, "c": 12.493}, "sites": [["Sc", "4a", 0, 0, 0], ["Sc", "4c", 0, 0.4224, 0.25], ["Sc", "8f", 0, 0.2633, 0.6174], ["Sn", "4c", 0, 0.1034, 0.25], ["S", "8f", 0, 0.3659, 0.0565]], "relaxed_in": "r²SCAN", "starting_structure": "a calculated one from the Alexandria database"}, "ground_state": {"method": "r²SCAN", "program": "our DFT code", "energy_above_hull_meV_per_atom": 19, "magnetic_order": "none"}, "run_times": {"this_property": ["Our DFT code, r²SCAN single point with Bader charges (14 atoms, 324 k-points): 14 s on 16 vCPUs (AMD EPYC)."]}}